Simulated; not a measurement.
{"film": "amorphous InGaZnO₄", "defect": "an oxygen vacancy", "method": "Plane-wave PAW DFT in VASP 6.6.1, with the potentials In_d, Ga_d_GW, Zn, O and H, at 450 eV, in a periodic amorphous cell of about 72 metal atoms, made self-consistent at the one k-point (¼, ¼, ¼). Each run begins with a rough one in PBEsol, which in a charged cell gives a BRMIX warning, as it starts from neutral atoms. Every run is a single point at a structure that r²SCAN relaxed in our DFT code, in a cell that a learned potential had quenched. A defect's structure is a minimum from a search about one site. It needn't be the lowest there, nor its charge the stable one. The cell has one defect for about 100 O, and a uniform background cancels any charge. Its O are matched to the perfect film's by the least movement, which also names any vacant site, and a distance from the defect is from the nearest of that site and its H. The O K edge is the absorption of X-rays by one O's 1s electron, in the dipole approximation, as the mean of three polarisations. The cell is made self-consistent, without spin, with a whole 1s electron or half of one taken from that O and from the cell, in the meta-GGA r²SCAN or LAK. With that density held, the empty levels are found at four special k-points. A line's energy is its level, plus the cost in total energy of the whole hole in the same functional, plus one constant for each method, which puts crystalline ZnO's highest peak at 537.6 eV, the median of seven published spectra, which span 1.1 eV. Lines are Gaussians, 1 eV wide at half height, and there are no vibrations or excitations of a second electron. Everything is for 528 to 548 eV. The edge is where the cross-section first reaches 0.25 Mb, the mean energy is weighted by it, and a peak is a maximum that stands out by 3% of the highest. An initial-state shift is the depth of r²SCAN's 1s level with no hole, less the mean in the perfect cell. For that, the levels of the half of the atoms that lie furthest from the defect are aligned with the perfect cell's. The O is the hydroxyl's, or at a vacancy the one within 4 Å whose level the vacancy changes most, up or down. It's compared with the O at the same site of the perfect film. A film's spectrum would be the mean over all its O. The initial-state shifts aren't corrected for the charged defect's periodic images or background. In, Ga and Zn count as bonded to O within 2.65, 2.35 and 2.5 Å, and to H within 2.45, 2.2 and 2.25, and H to O within 1.3.", "film's_making": "The film is modelled by 8 cubic, periodic and stoichiometric cells of 168 atoms, with no surface and no hydrogen of their own. A learned potential cooled each from a melt, at 10 K/ps from 1,900 to 700 K, at no pressure. r²SCAN relaxed the cells to zero pressure, though a cube keeps a shear stress of about 1 GPa, and aged them: it put a vacancy (neutral, and +2) or a proton at each O, or a hydride beside each metal atom, relaxed, undid that and relaxed again, and kept any form that was over 0.04 eV lower with no O–O or metal–metal bond. A wider search can still find lower ones. A sputtered or ALD film isn't made so, and its structure may differ.", "known_errors": "At three sites in r²SCAN with a whole hole, a 3×3×3 mesh in place of the four k-points changed the cross-section by 1% on average, and moved the edge and peaks by at most 0.1 eV, though a faint peak can come or go. No larger cell was tried, and no second code has repeated a spectrum.", "lab_check": "Six measured peaks of crystalline β-Ga₂O₃, In₂O₃ and Mg(OH)₂ were compared with our nearest ones. On the scale that we had fixed beforehand, from the highest peaks of ZnO and MgO, r²SCAN's with a whole hole were 1.0 eV off on average, or 30% of the peaks' spacing, which misses our bar of 15%. That matched different peaks of MgO, so after seeing the spectra we set the scale here on ZnO alone. On it the miss is 0.5 eV (15%) with a whole hole in either functional, which is no fresh test. Half a hole does as well on the oxides, but gives no separate first peak in the hydroxide. The heights weren't checked, and we found no measured spectrum of a film like these or of a defect.", "series": "O K edges: oxygen vacancies in amorphous InGaZnO₄", "cell": {"name": "cell 7, site 126", "atoms_with_no_defect": "In24 Ga24 Zn24 O96", "side_Å": 12.85, "film's_density_g/cm³": 5.84}, "charge": "+2", "metals_about_the_vacant_site_in_the_perfect_film": "In3Ga", "atoms_within_4_Å_of_the_defect_or_described_below,_by_their_numbers_in_this_cell,_xyz_in_Å": "the vacant site: 0.00 0.00 0.00; O 118: -0.43 0.67 -1.69; O 94: 1.95 0.44 0.75; In 14: -1.25 -1.24 -1.35; Ga 40: 1.21 -1.08 1.54; O 127: -0.35 -0.44 2.32; In 17: 1.42 1.56 -1.13; O 107: -2.81 0.02 -0.37; In 15: -2.33 -0.14 1.66; O 122: 1.28 -2.56 0.41; O 130: -1.57 -2.53 0.35; O 90: 0.55 2.94 0.31; O 115: 0.38 -2.17 -2.22; O 151: -1.69 1.95 2.12; O 106: 2.99 0.31 -1.65; Zn 65: -0.13 1.25 3.31; Ga 43: -1.15 3.27 0.87; Ga 46: -0.38 1.21 -3.48; Ga 28: 2.80 1.52 1.95; Ga 33: -0.17 -3.73 0.35; Ga 44: -3.20 1.62 -1.21; O 79: -2.29 3.15 -0.63", "about_this_form": ["A wider search in r²SCAN has since found a lower form at this site and charge."], "O": "atom 107", "is": "the most changed O within 4 Å", "neighbours_(and_how_many_O_each_metal_has)": "Ga at 1.85 Å (4 O), In at 2.09 Å (5 O), In at 2.23 Å (5 O)", "from_the_defect_Å": 2.83, "in_the_perfect_film": "Ga at 1.91 Å (5 O), Zn at 2.11 Å (4 O), In at 2.12 Å (6 O), In at 2.44 Å (6 O)", "moved_from_there_Å": 0.35, "initial-state_shift_in_r²SCAN_eV": 0.52, "of_which_the_change_from_the_perfect_film_eV": 0.31, "absorption_in_the_perfect_film": {"cross-section_in_Mb_at_every_0.5_eV_from_528_eV": {"r²SCAN, whole hole": "0.00 0.00 0.00 0.00 0.00 0.01 0.03 0.13 0.29 0.40 0.54 0.71 0.88 1.03 1.03 0.96 0.93 0.98 0.98 0.86 0.76 0.72 0.69 0.70 0.68 0.61 0.54 0.45 0.33 0.25 0.22 0.21 0.22 0.24 0.26 0.26 0.24 0.22 0.25 0.29 0.30", "r²SCAN, half a hole": "0.00 0.00 0.00 0.00 0.00 0.02 0.08 0.18 0.30 0.42 0.54 0.64 0.79 0.89 0.95 0.98 1.08 1.16 1.12 1.05 0.99 0.93 0.95 0.95 0.94 0.90 0.81 0.61 0.41 0.32 0.29 0.27 0.29 0.31 0.30 0.27 0.25 0.27 0.31 0.31 0.32", "LAK, whole hole": "0.00 0.00 0.00 0.00 0.00 0.01 0.04 0.15 0.29 0.39 0.51 0.68 0.87 1.02 1.03 0.96 0.92 0.96 0.94 0.81 0.72 0.67 0.65 0.68 0.66 0.58 0.51 0.45 0.33 0.25 0.22 0.21 0.22 0.24 0.26 0.25 0.23 0.22 0.25 0.29 0.30"}, "peaks_in_eV_(and_Mb)": {"r²SCAN, whole hole": "534.7 (1.05), 536.7 (1.00), 545.1 (0.26)", "r²SCAN, half a hole": "536.5 (1.16), 544.6 (0.32)", "LAK, whole hole": "534.8 (1.05), 536.6 (0.97), 545.1 (0.26)"}, "edge_eV": {"r²SCAN, whole hole": 531.88, "r²SCAN, half a hole": 531.79, "LAK, whole hole": 531.85}, "mean_energy_eV": {"r²SCAN, whole hole": 538.1, "r²SCAN, half a hole": 538.4, "LAK, whole hole": 538.09}}, "absorption_with_the_defect": {"cross-section_in_Mb_at_every_0.5_eV_from_528_eV": {"r²SCAN, whole hole": "0.00 0.00 0.00 0.00 0.00 0.01 0.04 0.13 0.37 0.64 0.91 0.99 0.85 0.81 0.80 0.80 0.85 0.83 0.77 0.71 0.66 0.62 0.65 0.66 0.57 0.49 0.45 0.39 0.33 0.29 0.31 0.33 0.32 0.30 0.32 0.32 0.31 0.32 0.35 0.40 0.40", "r²SCAN, half a hole": "0.00 0.00 0.00 0.00 0.00 0.02 0.07 0.19 0.35 0.57 0.83 0.92 0.91 0.91 0.87 0.90 0.93 0.96 0.97 0.93 0.78 0.80 0.92 0.87 0.74 0.67 0.57 0.47 0.40 0.39 0.40 0.39 0.36 0.37 0.37 0.35 0.35 0.37 0.41 0.42 0.42", "LAK, whole hole": "0.00 0.00 0.00 0.00 0.00 0.01 0.05 0.16 0.40 0.66 0.89 0.94 0.81 0.81 0.78 0.78 0.83 0.80 0.73 0.68 0.63 0.59 0.63 0.64 0.56 0.47 0.43 0.38 0.32 0.28 0.30 0.33 0.32 0.30 0.31 0.32 0.30 0.31 0.35 0.40 0.40"}, "peaks_in_eV_(and_Mb)": {"r²SCAN, whole hole": "533.4 (1.00), 536.1 (0.85), 539.3 (0.67), 543.6 (0.33)", "r²SCAN, half a hole": "533.5 (0.92), 537.1 (0.97), 539.1 (0.93)", "LAK, whole hole": "533.3 (0.95), 536.0 (0.83), 539.3 (0.65), 543.6 (0.33)"}, "edge_eV": {"r²SCAN, whole hole": 531.78, "r²SCAN, half a hole": 531.68, "LAK, whole hole": 531.71}, "mean_energy_eV": {"r²SCAN, whole hole": 538.29, "r²SCAN, half a hole": 538.51, "LAK, whole hole": 538.27}}, "change_from_the_perfect_film_eV": {"edge": {"r²SCAN, whole hole": -0.1, "r²SCAN, half a hole": -0.11, "LAK, whole hole": -0.15}, "mean energy": {"r²SCAN, whole hole": 0.19, "r²SCAN, half a hole": 0.1, "LAK, whole hole": 0.18}}, "run_times": ["r²SCAN ground state, with core levels and field gradients, in VASP, 2 runs (167 to 168 atoms): 541 to 552 s each on 16 vCPUs (AMD EPYC, Intel Xeon).", "r²SCAN single point with a core hole, and its absorption at that density, in VASP, 2 runs (167 to 168 atoms): 2,253 to 3,526 s each on 16 vCPUs (AMD EPYC, Intel Xeon).", "r²SCAN single point with half a core hole, and its absorption at that density, in VASP, 2 runs (167 to 168 atoms): 1,520 to 1,824 s each on 16 vCPUs (AMD EPYC).", "LAK single point with a core hole, and its absorption at that density, in VASP, 2 runs (167 to 168 atoms): 2,809 to 3,152 s each on 16 vCPUs (AMD EPYC).", "LAK ground state, with core levels and field gradients, in VASP, 2 runs (167 to 168 atoms): 879 to 1,160 s each on 16 vCPUs (AMD EPYC)."]}